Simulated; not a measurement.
{"formula": "NiCo(TeO3)2", "space_group": "C2", "property": "band gap", "method": {"name": "HSE06, without phonons or spin–orbit coupling, but for the values that name the coupling", "program": "dft", "known_error": "In our tests on 44 magnetic insulators of 3d metals, HSE06 missed the measured gap, mostly an edge of absorption, by 0.7 eV on average, and was usually too wide."}, "notes": ["The least direct gap is taken within one spin.", "Excitations within a partly filled d shell can absorb light far below this gap.", "That is with the moments along c, and is only an estimate, since a magnet's band edges may be other states in the two methods.", "Coordinates of k are in the reciprocal axes of the conventional cell.", "The remaining notes are on the crystal's structure and ground state.", "r²SCAN+U can choose the wrong magnetic order, or give one to a crystal that really has none."], "structure": {"cell": {"a": 9.413, "b": 6.586, "c": 5.826, "beta": 127.56}, "sites": [["Ni", "2a", 0, 0, 0], ["Co", "2b", 0, 0.5864, 0.5], ["Te", "4c", 0.2329, 0.1677, 0.7704], ["O", "4c", 0.0406, 0.2022, 0.7845], ["O", "4c", 0.071, 0.7484, 0.839], ["O", "4c", 0.2325, 0.443, 0.6734]], "relaxed_in": "r²SCAN+U (U = 2.4 eV on Ni and 2.3 eV on Co)", "starting_structure": "a calculated one from the Alexandria database"}, "values": {"band_gap_eV": 3.69, "gap_type": "between opposite spins", "valence_top_at": "zone-boundary point k = (0, 0, 0.5)", "conduction_bottom_at": "zone-boundary point k = (0.5, 0.5, −0.5)", "least_direct_gap_eV": 4.12, "least_direct_gap_at": "zone-boundary point k = (0.5, 0.5, −0.5)", "band_gap_with_spin_orbit_eV": 3.68, "sizes_of_the_largest_moments_within_atomic_spheres_μB": {"Co": 2.53, "Ni": 1.71}}, "ground_state": {"method": "r²SCAN+U", "program": "dft", "energy_above_hull_meV_per_atom": 46, "band_gap_eV": 2.85, "band_gap_with_spin_orbit_eV": 2.84, "magnetic_order": "ferrimagnetic"}, "notes_on_the_results": {"notes": ["The valence top is in the minority spin, and the conduction bottom in the other.", "The gap with spin–orbit coupling is HSE06's, less the 0.01 eV that the coupling takes from the gap in r²SCAN+U on this structure."]}, "run_times": {"this_property": ["HSE06 single point with band energies (10 atoms, 60 k-points, bands at 5 k-points, spin-polarised): 37 s on 16 vCPUs (AMD EPYC)."]}}